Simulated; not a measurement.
{"material": "amorphous Si₇₀K₃₀ oxide", "nominal_atomic_percent": {"K": 11.76, "O": 60.78, "Si": 27.45}, "how_its_cells_were_made": "The learned potential PET-MAD-S 1.6 cooled 6 melts of about 102 atoms (starting temperature 3500 to 4400 K) at 77 to 96 K/ps, with its pressure corrected to DFT's, to 45% of their starting temperature, and then to 300 K in a few ps. VASP, in r²SCAN+rVV10 without spin, then relaxed each glass's atoms and volume at 0 K. Springs kept the hot anions from pairing. So fast a quench leaves more disorder than a real glass has, and the composition may really crystallise or unmix.", "cell": "Number 4 of 6. One cell's values scatter about the glass's.", "atoms_in_the_cell": {"K": 12, "O": 62, "Si": 28}, "structure": {"method": "A learned potential's quench, last relaxed in r²SCAN+rVV10 by our DFT code.", "cubic_cell_side_angstrom": 11.765, "positions_angstrom": {"K": [[8.3, 6.29, 7.98], [7.97, 9.22, 5.33], [2.52, 4.3, 6.9], [8.39, 1.68, 7.5], [3.72, 0.17, 6.95], [1.24, 11.08, 1.73], [11.24, 4.63, 9.17], [0.25, 5.34, 1.58], [11.54, 9.76, 6.73], [6.15, 5.3, 5.27], [10.72, 8.01, 11.64], [2.85, 8.84, 11.49]], "O": [[0.54, 10.21, 11.16], [0.67, 0.66, 6.55], [0.3, 3.18, 5.85], [11.7, 1.88, 1.5], [4.66, 5.11, 8.15], [9.86, 6.51, 3.34], [9.49, 2.87, 5.25], [5.74, 9.34, 10.4], [10.23, 7.95, 5.59], [11.25, 3.68, 3.48], [10.43, 3.39, 11.52], [6.14, 7.65, 6.54], [4.07, 7.66, 8.31], [2.9, 2.74, 2.5], [0.94, 2.32, 10.97], [6.08, 1.9, 10.95], [10.86, 2.2, 8.26], [3.43, 1.82, 10.57], [8.39, 4.38, 3.75], [7.08, 2.61, 2.71], [6.14, 6.84, 9.65], [9.18, 5.43, 10.41], [3.76, 8.96, 6.15], [7.87, 3.33, 11.7], [4.71, 9.85, 3.91], [7.4, 1.58, 4.78], [5.8, 4.21, 10.14], [9.9, 10.26, 10.06], [9.12, 10.02, 7.5], [2.32, 4.12, 9.69], [0.29, 8.64, 2.12], [6.98, 3.97, 7.6], [4.08, 5.0, 2.75], [2.44, 2.03, 5.08], [2.4, 7.04, 2.27], [3.94, 10.48, 1.39], [9.3, 5.12, 1.29], [7.13, 7.69, 0.19], [2.73, 4.53, 0.53], [4.98, 2.38, 8.51], [3.66, 6.23, 10.44], [4.19, 7.24, 4.15], [4.86, 2.2, 4.23], [6.32, 5.15, 0.55], [3.28, 0.24, 3.44], [5.83, 0.16, 2.91], [4.99, 3.17, 0.93], [7.42, 11.03, 9.26], [5.43, 9.9, 7.84], [0.55, 6.87, 4.15], [2.18, 8.96, 4.06], [4.98, 7.19, 1.6], [9.48, 1.86, 2.92], [4.87, 11.74, 9.51], [8.11, 8.53, 9.59], [1.03, 6.1, 10.95], [7.36, 6.5, 2.54], [10.7, 5.35, 5.56], [10.72, 0.66, 11.14], [0.15, 11.55, 8.9], [0.14, 1.21, 3.99], [1.77, 1.88, 8.49]], "Si": [[3.37, 1.81, 3.74], [9.09, 4.38, 11.58], [5.89, 10.51, 9.28], [3.91, 6.61, 2.66], [0.28, 1.2, 8.11], [6.25, 3.54, 11.61], [2.38, 5.31, 10.87], [8.38, 2.68, 3.88], [4.91, 1.54, 9.96], [3.72, 8.76, 4.55], [6.44, 6.58, 1.18], [11.29, 2.05, 11.68], [2.14, 2.52, 9.94], [5.75, 3.87, 8.56], [0.85, 1.73, 5.35], [10.77, 3.83, 5.07], [8.7, 9.99, 9.0], [6.25, 1.56, 3.59], [1.26, 7.95, 3.12], [8.7, 5.58, 2.71], [4.65, 6.4, 9.17], [3.74, 3.85, 1.61], [4.96, 8.46, 7.18], [11.05, 2.14, 2.93], [6.81, 8.09, 10.44], [11.28, 11.08, 10.37], [4.46, 11.01, 2.74], [10.75, 6.79, 4.69]]}}, "density": {"method": "The volume that VASP's r²SCAN+rVV10 gave after the learned potential's quench.", "known_error": "It was 4% from the measured density (root mean square) in 45 oxide glasses and dense films.", "g_per_cm3": 2.29}, "thermal_conductivity": {"method": "Calculated by the harmonic theory of Allen and Feldman, in r²SCAN+rVV10 without spin, by our plane-wave PAW DFT code. That relaxed the cell's atoms again at its volume, to 0.003 eV/Å, and found its force constants by perturbation theory, at 500 eV and Γ. They were interpolated to 4×4×4 wavevectors, with the long-ranged forces of the Born charges. A mode's diffusivity sums its couplings to the others by the heat flux, and we gave that sum's delta function a Gaussian's standard deviation of 1.3 meV, which is four spacings of the lower half of the modes. The modes have Bose–Einstein statistics, and the structure is frozen at every temperature. Anharmonicity, the long free paths of sound waves, any electrons' heat and a film's interfaces are left out.", "known_error": "It usually reads low, and it failed its check on films. For about 55 bulk oxide glasses at room temperature, it gave a median 0.8 of the measured value, and 0.65 to 1.1 for eight in ten. About a quarter of those were measured as diffusivities, which we multiplied by our own heat capacities. For 19 oxide and nitride films the median was 0.8 too, but that range was 0.5 to 1.6, and it predicted the changes between one laboratory's films no better than assuming none. In–Zn and In–Ga–Zn oxides read 0.45 to 0.75, and no oxide of Hf or Zr could be checked. Other temperatures are nearly unchecked, and the cold values can be much lower still, as Si₃N₄'s was at 100 K.", "at_300_k_w_per_m_k": 0.682, "along_x_y_and_z_at_300_k_w_per_m_k": [0.799, 0.698, 0.549], "by_temperature_w_per_m_k": {"100 K": 0.372, "150 K": 0.49, "200 K": 0.573, "250 K": 0.635, "300 K": 0.682, "400 K": 0.749, "500 K": 0.791, "600 K": 0.819}}, "dielectric_response": {"method": "Perturbation theory in r²SCAN+rVV10 by our DFT code, on a shifted 2×2×2 mesh, with the ions' part from the harmonic modes at Γ. One soft mode can dominate that part in a cell.", "known_error": "These weren't themselves checked against measurements. In 356 oxide cells both constants were a median 2% above those of a method in VASP, whose static constant erred by about 25% against measured oxides. That one was 1.6 to 1.8 times too high for five of nine films with much La or Zr, and only 0.4 to 0.6 of the four highest measured constants, those of Nb₂O₅, SrTa₂O₆, LaLuO₃ and a bismuth borate.", "electronic_dielectric_constant": 2.18, "static_dielectric_constant": 5.55, "mean_born_charges_e": {"K": 1.17, "O": -1.6, "Si": 3.04}}, "run_times": ["r²SCAN+rVV10 relaxation, perturbation theory with a field and Allen–Feldman sums in our DFT code (102 atoms): 483 s on 16 vCPUs (AMD EPYC)."]}